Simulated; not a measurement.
{"formula": "C13H10BrNO2", "space_group": "P-1", "property": "spin–orbit splittings at the band edges", "method": {"name": "r²SCAN with spin–orbit coupling", "program": "dft", "known_error": "In our tests on 11 semiconductors with no atom heavier than tellurium, r²SCAN's split-off energies were typically 5% under the measured ones (in Carrier and Wei, arXiv:cond-mat/0403409), while its gaps are usually too narrow, and its spin splittings have had only one test against measurement (Sakano et al., arXiv:1205.3005)."}, "notes": ["The bands, and so the gap, were made self-consistent with spin–orbit coupling, with no atom moved.", "The crystal has an inversion, which with time reversal keeps every level twofold, so no band's spins are split.", "Coordinates of k are in the reciprocal axes of the conventional cell.", "The remaining notes are on the crystal's structure and ground state.", "In a crystal of molecules, the gap in r²SCAN+rVV10 was typically 35 to 45% narrower than by G₀W₀ in our tests."], "values": {"r²SCAN_gap_without_the_coupling_eV": 2.31, "r²SCAN_gap_with_the_coupling_eV": 2.31, "valence_top_at": "zone-boundary point k = (0, 0.5, 0)", "conduction_bottom_at": "zone-boundary point k = (0.5, 0.5, 0)", "valence_spin_splitting_meV": 0, "valence_spin_splitting_coefficient_α_eV_Å": 0, "conduction_spin_splitting_meV": 0, "conduction_spin_splitting_coefficient_α_eV_Å": 0}, "structure": {"cell": {"a": 5.925, "b": 8.572, "c": 11.539, "alpha": 88.75, "beta": 82.79, "gamma": 72.68}, "sites": [["C", "2i", 0.0323, 0.0859, 0.1799], ["C", "2i", 0.0567, 0.9318, 0.2264], ["C", "2i", 0.0669, 0.7216, 0.5384], ["C", "2i", 0.0846, 0.5822, 0.6067], ["C", "2i", 0.1074, 0.5873, 0.2647], ["C", "2i", 0.1075, 0.1515, 0.7899], ["C", "2i", 0.1218, 0.439, 0.3279], ["C", "2i", 0.1557, 0.8446, 0.8836], ["C", "2i", 0.1515, 0.1595, 0.4606], ["C", "2i", 0.2982, 0.0773, 0.8522], ["C", "2i", 0.3219, 0.9245, 0.9003], ["C", "2i", 0.3412, 0.3174, 0.329], ["C", "2i", 0.3546, 0.1779, 0.3934], ["H", "2i", 0.1555, 0.152, 0.1957], ["H", "2i", 0.1961, 0.8794, 0.2808], ["H", "2i", 0.1603, 0.0513, 0.5123], ["H", "2i", 0.2737, 0.6039, 0.2212], ["H", "2i", 0.2685, 0.3797, 0.6602], ["H", "2i", 0.3999, 0.6484, 0.4781], ["H", "2i", 0.4278, 0.141, 0.8622], ["H", "2i", 0.4705, 0.8667, 0.9479], ["H", "2i", 0.4983, 0.3364, 0.2794], ["H", "2i", 0.4771, 0.9169, 0.607], ["O", "2i", 0.2598, 0.7409, 0.4705], ["O", "2i", 0.2989, 0.4705, 0.6064], ["N", "2i", 0.0952, 0.3029, 0.7398], ["Br", "2i", 0.1936, 0.6304, 0.9423]], "relaxed_in": "r²SCAN+rVV10", "starting_structure": "a measured one from the Crystallography Open Database"}, "ground_state": {"method": "r²SCAN+rVV10", "program": "dft", "energy_above_hull_meV_per_atom": 267, "magnetic_order": "none"}, "notes_on_the_results": {"notes": ["Without the coupling, neither edge is a threefold level that lies clear of the other bands, so no split-off energy is given."]}, "run_times": {"this_property": ["r²SCAN single point, 2 runs (54 atoms): 7 s (24 k-points) and 33 s (100 k-points) on 16 vCPUs (Intel Xeon).", "r²SCAN single point with band energies, 3 runs (54 atoms, 24 k-points): from 6 s (bands at 15 k-points) to 43 s (bands at 111 k-points) on 16 vCPUs, summing to 85 s.", "r²SCAN+SOC single point with band energies (54 atoms, 24 k-points, with a search for the band edges over many further k-points): 15 s on 16 vCPUs (AMD EPYC).", "Together these used 37 vCPU-minutes."]}}